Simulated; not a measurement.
{"formula": "Sr6PuO8", "space_group": "Fm-3m", "property": "refractive index and optical absorption", "method": {"name": "r²SCAN by independent particles, moved to HSE06's gap, without excitons, local fields, phonons or spin–orbit coupling", "program": "dft", "known_error": "We have no test on magnets, and in our tests on 54 other crystals with direct gaps over 1.2 eV, it missed the refractive index measured below the gap by 3% on average."}, "notes": ["Spin–orbit coupling, which is left out, splits a partly filled f shell, and may change the gap and this spectrum markedly.", "The onsets share the error of HSE06's gap. We have no test on such magnets, and in our tests on four magnetic dioxides of actinides HSE06 missed the measured gap by 0.3 eV on average.", "The remaining notes are on the crystal's structure and ground state.", "A partly filled 5f shell has several states in r²SCAN, and a calculation can end in one that is up to 0.1 eV per atom above the lowest, with another gap and another ranking of the magnetic orders.", "r²SCAN puts the filled 5f levels of plutonium too high and the empty ones too low, so the real gap may be much wider than r²SCAN's, as it was by 1.5 to 2 eV in our tests of three dioxides.", "With spin–orbit coupling a gap in r²SCAN is usually too narrow, so it needn't be nearer the real one than the gap without.", "r²SCAN can choose the wrong magnetic order, or give one to a crystal that really has none."], "caution": "Some of these results are doubtful; see the notes after them.", "structure": {"cell": {"a": 10.253}, "sites": [["Sr", "24d", 0, 0.25, 0.25], ["Pu", "4a", 0, 0, 0], ["O", "8c", 0.25, 0.25, 0.25], ["O", "24e", 0.2181, 0, 0]], "relaxed_in": "r²SCAN", "starting_structure": "a calculated one from the Alexandria database"}, "values": {"refractive_index_at_long_wavelengths": 1.76, "electronic_permittivity": 3.09, "refractive_index_at_589_nm": 1.78, "abbe_number": 48, "onset_of_direct_absorption_at_1_per_μm_eV": 4.16, "onset_above_band_gap_eV": 0.53, "onset_of_direct_absorption_at_10_per_μm_eV": 6.5, "direct_absorption_at_589_nm_per_μm": 0, "efficiency_of_an_ideal_solar_cell_0.5_μm_thick_by_direct_absorption_percent": 0.0}, "ground_state": {"method": "r²SCAN", "program": "dft", "energy_above_hull_meV_per_atom": 39, "magnetic_order": "antiferromagnetic", "kind_of_order_is_decided_in_this_method": false}, "notes_on_the_results": {"notes": ["Every transition is moved up by 2.54 eV, which makes the least direct gap 3.68 eV, as in HSE06. The band gap in HSE06 is 3.63 eV, and without phonons nothing is absorbed between the two.", "The transition across r²SCAN's least direct gap is forbidden or nearly so: its Kane energy 2|p|²/m is under 0.01 eV. No transition at that point up to 3.0 eV higher has a mean Kane energy of 1 eV.", "Direct absorption that is under 1 per μm, but can still matter in a thick piece, begins at the least direct gap of 3.68 eV.", "Some polarisation reaches 1 per μm at 4.14 eV, but from 4.37 to 4.78 eV none does, and only at 4.84 eV do they all. In between, the strongest absorption falls back to 0.00 per μm, at 4.52 eV.", "Up to 11 eV, the mean ε₂, smoothed by 0.1 eV, has peaks of 0.73 at 6.6 eV, 4.5 at 7.9 eV, 2.8 at 9.2 eV and 2.8 at 10.4 eV.", "The shift exceeds the gap that it corrects, so the strength of the absorption near the edge is uncertain. Where that absorption is strong, the index is uncertain too, even at long wavelengths. In a magnet one shift for all transitions is crude, and those within an ion's own shell, which colour many such crystals, are missing. Its magnetic order, with its orbitals, has less symmetry than the given structure, and so adds to any difference between polarisations. Domains, or warmth, would average that part out. With Pu, spin–orbit coupling could lower the edge by anything from almost nothing to about 1.2 eV, and no value from this spectrum is corrected for that. If p, d or f levels of Pu form a band edge, spin–orbit coupling mixes them, which can brighten a weak or forbidden transition, though not one that parity forbids, and can shrink the spread between polarisations. r²SCAN misplaces the f levels of Pu, so the transitions from or to them are unreliable.", "The order of its spins splits polarisations that the given structure makes alike, so the spread of the onsets is unsure, and the birefringence may owe something to that order.", "A weaker band lies below the main absorption, and the onset at 1 per μm may be either's.", "The remaining notes are on the crystal's structure and ground state.", "The ground state's moments on plutonium are the spins alone, without the orbital moments that spin–orbit coupling brings. The real moments on plutonium, and their order, may be quite different, or they may vanish.", "The magnetic order is undecided, since the lowest states are too close to rank with confidence. The spins lie 7.3 Å or more apart and hardly couple, so they would be paramagnetic at all but the lowest temperatures.", "The gap depends on the order: in r²SCAN and on the same k-points, another state, with a net moment of 4.0 μB per formula unit, has a gap that is 0.11 eV narrower."]}, "run_times": {"this_property": ["HSE06 single point with band energies (30 atoms, 16 k-points, bands at 2 k-points, spin-polarised): 3.3 min on 16 vCPUs (Intel Xeon).", "HSE06 single point with band energies (30 atoms, 16 k-points, bands at 2 k-points, spin-polarised): 2.4 min on 32 vCPUs (Intel Xeon).", "PBEsol+U single point, 2 runs (30 atoms, 4 k-points, spin-polarised): 8 to 11 s each on 4 vCPUs (Intel Xeon).", "PBEsol+U search for the lowest filling of the orbitals (30 atoms, 4 k-points, spin-polarised, light settings): 31 s on 4 vCPUs (Intel Xeon).", "r²SCAN single point with independent-particle optics, 2 runs (30 atoms, 108 k-points, spin-polarised): 54 s (1 k-point for the optics, 125 empty bands) and 70 min (191 empty bands, k·p interpolation between the k-points) on 16 vCPUs (Intel Xeon).", "Together these used 21 vCPU-hours."]}}